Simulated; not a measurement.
{"formula": "CsAmPS4", "space_group": "P2_1/m", "property": "effective masses", "method": {"name": "r²SCAN+rVV10 without spin–orbit coupling or phonons, as the bare bands' conductivity masses, averaged over each edge's carriers at 300 K", "program": "The DFT code and BoltzTraP2 26.3.1"}, "notes": ["A carrier's mass is the harmonic mean over directions.", "The distance to the next band is the least at one k-point, among the states within 0.1 eV of the edge.", "A density-of-states mass is that of one band with both spins which would hold as many carriers.", "The moments are held in their order, which a real crystal may have lost at 300 K. Another order, even of nearly the same energy, can halve or double a heavy mass.", "Values are capped at 50 mₑ. A heavier mass is only rough, and the interpolation's noise can make it far too light.", "In reality an actinide's 5f bands are much changed by spin–orbit coupling and by correlation, which are left out, so the figures for any edge that is made of them are only a rough guide.", "Coordinates of k are in the reciprocal axes of the conventional cell.", "The remaining notes are on the crystal's structure and ground state.", "Nearly all the compounds of Am from which the hull is built are copies of like elements' compounds, so a missing competing phase is likelier than usual.", "A partly filled 5f shell has several states in r²SCAN, and a calculation can end in one that is up to 0.1 eV per atom above the lowest, with another gap and another ranking of the magnetic orders. In our tests against measurement, r²SCAN bound trivalent americium too weakly, by about 0.8 eV for each Am atom, and tetravalent by 0.4. So it can make americium divalent where it really isn't.", "The ground state's moments on americium are the spins alone, without the orbital moments that spin–orbit coupling brings. In trivalent americium, the usual kind, the orbital moment cancels the spin, so americium may really have no moment.", "r²SCAN puts the filled 5f levels of americium too high and the empty ones too low, so the real gap may be much wider than r²SCAN's.", "The ground state's two gaps alone don't show whether spin–orbit coupling has inverted the bands.", "With spin–orbit coupling a gap in r²SCAN+rVV10 is usually too narrow, unless the bands are inverted, so it needn't be nearer the real one than the gap without.", "r²SCAN+rVV10 can choose the wrong magnetic order, or give one to a crystal that really has none."], "caution": "Some of these results are doubtful; see the notes after them.", "structure": {"cell": {"a": 6.188, "b": 6.717, "c": 9.612, "beta": 111.31}, "sites": [["Cs", "2e", 0.1806, 0.25, 0.4148], ["Am", "2e", 0.2905, 0.25, 0.969], ["P", "2e", 0.674, 0.25, 0.8094], ["S", "2e", 0.8597, 0.25, 0.0357], ["S", "2e", 0.8847, 0.25, 0.6898], ["S", "4f", 0.466, 0.0022, 0.7674]], "relaxed_in": "r²SCAN+rVV10", "starting_structure": "a guess, made by putting other elements into another crystal's structure, with its cell estimated from like compounds, by learned potentials and a fit to DFT's volumes"}, "values": {"electron_mass_mₑ": 0.67, "electron_masses_by_direction_mₑ": {"along b": 0.5, "at 2° from c": 0.7, "at 2° from the normal to the bc plane": 0.92}, "electron_density_of_states_mass_mₑ": 0.49, "effective_density_of_conduction_states_at_300_K_per_cm3": 8.7e+18, "conduction_bottom_at": "zone-boundary point k = (0.5, 0, 0)", "distance_to_the_next_conduction_band_of_its_spin_eV": 0.37, "distance_to_the_conduction_bottom_of_the_other_spin_eV": 0.03, "hole_mass_mₑ": 5.3, "hole_masses_by_direction_mₑ": {"along b": 1.8, "at 16° from [10−1]": "over 50", "at 10° from [101]": "over 50"}, "hole_density_of_states_mass_mₑ": 5.8, "effective_density_of_valence_states_at_300_K_per_cm3": 3.5e+20, "valence_top_at": "Γ", "distance_to_the_next_valence_band_of_its_spin_eV": 0.01, "distance_to_the_valence_top_of_the_other_spin_eV": 2.35}, "ground_state": {"method": "r²SCAN+rVV10", "program": "dft", "energy_above_hull_meV_per_atom": 25, "magnetic_order": "ferromagnetic", "kind_of_order_is_decided_in_this_method": false}, "notes_on_the_results": {"notes": ["Spin–orbit coupling, which is left out, takes much of r²SCAN+rVV10's gap, so the real masses may be far from these, and even several times lighter.", "Holes, whose edge lies at Γ: 1.81 mₑ along b, 120 at 16° from [10−1] and 290 at 10° from [101], with a harmonic mean of 5.33. Their density-of-states mass, that of one band with both spins which would hold as many carriers as all their valleys do, is 5.84 mₑ. At the edge's own wavevector, the next band of its spin lies 0.17 eV lower. Among the states within 0.1 eV of the edge, that vertical distance falls to about 0.01 eV. The other spin's edge lies about 2.35 eV lower.", "The gap of these bands, 0.41 eV, is well under HSE06's, 1.44, so their edges may be other states than the real ones, or have other shapes.", "The remaining notes are on the crystal's structure and ground state.", "The magnetic order is undecided, since the lowest states are too close to rank with confidence."], "on_the_method": {"known_error": "We have no test on magnets or on bands as narrow as its holes', whose masses depend strongly on the functional, and whose real carriers often hop as small polarons."}}, "run_times": {"this_property": ["r²SCAN+rVV10 single point with band energies, 5 runs (14 atoms, 120 k-points, spin-polarised): from 67 s (bands at 320 k-points) to 3.1 min (bands at 225 k-points) on 16 vCPUs, summing to 10 min.", "BoltzTraP2, band interpolation and Boltzmann transport (14 atoms, 18 bands, 498 irreducible k-points): 9 s on 4 vCPUs (Intel Xeon).", "Together these used 2.7 vCPU-hours."]}}